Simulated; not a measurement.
{"formula": "La3AgSiS7", "space_group": "P6_3", "property": "point defect", "of": {"defect": "S vacancy", "site": ["S", "6c", 0.1194, 0.5935, 0.7659]}, "method": {"name": "r²SCAN supercell at one k-point, searched from several starting structures in PBEsol, corrected for its size, and set against HSE06's band edges", "program": "VASP 6.6.1, with our DFT code for the band edges and the permittivity, and pydefect 0.10.1 for the correction", "known_error": "Seven anion vacancies' levels were 0.6 eV from measured ones on average; formation energies were 0.5 eV off for Schottky and Frenkel pairs, nearly all in halides, and a like calculation of neutral oxygen vacancies was 0.8 eV off."}, "notes": ["The remaining notes are on the crystal's structure and ground state.", "r²SCAN puts Cu's and Ag's filled d levels too high, so such a compound's gap is typically 0.6 to 1.1 eV too narrow, and can close."], "caution": "Some of these results are doubtful; see the notes after them.", "values": {"host_band_gap_eV": 2.8, "stable_charges": [2, 0], "further_charges_may_be_stable": true, "transition_levels": [{"charges": "+2/0", "above_valence_band_eV": 1.57, "below_conduction_band_eV": 1.23}], "formation_energy_with_fermi_level_at_valence_band_top_eV": {"+2": -1.56, "+1": 0.32, "0": 1.57}, "formation_energy_with_fermi_level_in_mid_gap_eV": 1.24, "growth_for_these_energies": {"favours_the_defect": "most", "chemical_potentials_from_elements_at_0_K_eV": {"S": -1.39}, "in_equilibrium_with": ["elemental Ag", "elemental Si", "solid La₂S₃ from the Materials Project"]}, "opposite_growth": {"chemical_potentials_from_elements_at_0_K_eV": {"S": 0.0}, "in_equilibrium_with": ["elemental S"], "adds_to_formation_energy_eV": 1.39}, "capture_of_a_carrier": {"charge_before": 1, "captures": "electron", "zero_phonon_line_eV": 1.54, "relaxation_energy_eV": 0.82, "mean_phonon_energy_meV": 33, "huang_rhys_factor": 24.9, "classical_barrier_to_nonradiative_capture_eV": 0.16, "emission_peak_if_radiative_eV": 0.73, "emission_width_at_300_K_eV": 0.51}}, "structure": {"cell": {"a": 10.497, "c": 5.817}, "sites": [["Ag", "2a", 0, 0, 0], ["La", "6c", 0.121, 0.3596, 0.0363], ["Si", "2b", "1/3", "2/3", 0.6251], ["S", "2b", "1/3", "2/3", 0.2638], ["S", "6c", 0.0868, 0.2637, 0.5243], ["S", "6c", 0.1194, 0.5935, 0.7659]], "relaxed_in": "r²SCAN", "starting_structure": "a measured one from the Crystallography Open Database"}, "ground_state": {"method": "r²SCAN", "program": "our DFT code", "energy_above_hull_meV_per_atom": 0, "magnetic_order": "none"}, "notes_on_the_results": {"notes": ["Charges from +2 to 0 were calculated, in a supercell of 48 atoms whose images lie 10.5 Å apart. There, at one mean-value k-point, away from Γ, VASP relaxed eight defect structures with PBEsol, and then, with r²SCAN, the best at each charge that the defect held. A relaxation stops, often at its first step in the second functional, once it is predicted to gain under 4 meV more in the first or 8 meV in the second, and that gain is counted. One that runs out of steps may have up to 50 meV left. The size correction (after Kumagai and Oba) uses a static permittivity of 14.9 to 15.6 by axis. Of three sites it is on the one that is lowest at a charge of +2, by 0.52 and 0.87 eV in PBEsol. Its other charges were started only there, and on another site its levels may differ.", "Aligned by the mean electrostatic potential, HSE06's valence-band top lies 0.38 eV below r²SCAN's, and its conduction-band bottom 0.16 eV above r²SCAN's, whose gap is 2.26 eV with the supercell's settings. Unless it is said below, a deep level stays put while those edges move, so its depth changes by that edge's shift.", "The level (+2/0) takes more than one electron at once (negative U), and there the charge +1 lies 0.31 eV higher.", "At a charge of +2, one Si atom nearby moves 1.2 Å away from the site, and then has 4 S at 2.08 to 2.27 Å. At a charge of 0, its nearest Si (at first 2.14 Å away) moves about 0.3 Å inwards.", "At a charge of +1 the defect can capture an electron from the conduction-band bottom, which frees 1.54 eV. The atoms then move, by 3.5 amu^½ Å in mass-weighted distance, and give 0.82 eV to phonons, so the emission peaks at 0.73 eV. Of that relaxation, 0.16 eV is the correction for the cell's size, mostly for the ions' polarisation beyond it. The motion and its forces are only those within the cell. By the forces that set off that motion, the phonons' mean energy is 33 meV, and so the Huang–Rhys factor is 25. That makes the band 0.39 eV wide at half its height in the cold, and 0.51 eV at 300 K. The two states' parabolas cross 0.16 eV up, which is the classical barrier to capture without light. Any error in HSE06's gap passes into these energies. This capture is at the level (+1/0), 1.25 eV above the valence-band top and 1.54 eV below the conduction-band bottom. That isn't among the levels above, since the state at a charge of +1 misses being stable by 0.31 eV where it comes nearest. In that state, with one unpaired electron and 41% of the atoms' spin on one Si, its nearest Si (at first 2.14 Å away) moves about 0.1 Å outwards. Stiff modes rule the phonons' mean energy, so the Huang–Rhys factor is a lower bound. In our tests in GaN, this method's emission peaks were 0.15 to 0.9 eV too low.", "Much of the conduction-band bottom lies on La, whose 4f levels r²SCAN misplaces, so the defect's levels are less sure than usual. No run was made at a negative charge, since the search stops where PBEsol shows no level of the defect's own for more electrons, so such a state isn't ruled out.", "With the Fermi level less than 0.78 eV above the valence-band top its energy is below zero, so it would form until it had pushed the Fermi level back.", "Only the nearest neighbours are listed, so longer bonds may be left out. HSE06 often makes so wide a gap too narrow, by a few tenths of an eV or, in the widest, by over 2 eV, so levels may lie further from one edge or both than is given, and one just inside the true gap may be missed. The edges' error also passes into the formation energies of charged states, and of those with a shallow or localised carrier."]}, "run_times": {"this_property": ["Our DFT code, r²SCAN single point (24 atoms, 36 k-points): 22 s on 4 vCPUs (AMD EPYC).", "Our DFT code, HSE06 single point with band energies (24 atoms, 36 k-points, bands at 2 k-points): 3.0 min on 32 vCPUs (AMD EPYC).", "Our DFT code, r²SCAN single point with band energies (24 atoms, 45 k-points, bands at 4 k-points): 31 s on 4 vCPUs (AMD EPYC).", "Our DFT code, r²SCAN DFPT Γ-point phonons, permittivity and Born charges with their ground state (24 atoms, 45 k-points, further k-points of its own for the field's response): 2.6 min on 16 vCPUs (AMD EPYC).", "pydefect, finite-size charge corrections, 9 runs: 2 to 4 s each on 4 vCPUs, summing to 26 s.", "Its runs, timed or not, include those on the perfect crystal, and any on an element, but not those behind its hull of competing phases."]}}